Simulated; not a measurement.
{"formula": "Cu3ZnV4O14", "space_group": "P1", "property": "orbital make-up of the electronic states", "method": {"name": "r²SCAN+U (U = 3 eV on Cu and 1 eV on V), with Löwdin's projections of the states", "program": "our DFT code", "known_error": "In our tests on eleven compounds of Cr to Ni, VASP's U, which acts on other orbitals than our DFT code's, gave the d states 1 to 9 points more of the valence edge, in one made the lowest empty state another band's, and moved the d states' centre up by up to 0.4 eV and the anion's p down by up to 0.6 in the five where those were compared, while another choice of orbitals often changes a share by 10 to 60% of itself."}, "notes": ["Our DFT code projects the states on free atoms' orbitals, made orthogonal by Löwdin's method, and our own script averages over energy, so counts and shares are approximate.", "A shell's centre is the mean energy of the middle 80% of its filled states, over all its element's atoms, and its marks are the means around their 10% and 90% points. Its count includes its share of the bonds, so a formally empty shell has one too.", "What a shell has below the lowest energy that is counted, as in the 2s bands of N, O and F, is left out, so its count can be short.", "In our tests against measurement (in arXiv:1505.05245 and arXiv:2007.11150), r²SCAN put the d states of Zn and Cd 1.6 to 3.2 eV too high.", "Energies are from the valence-band top, and states are counted down to −12 eV, or −17 for Zn 3d. A shell may have gaps between its marks, so its centre is a mean and needn't be a level. Weight in a distant band can pull a mark far out, and the centre too.", "The U lowers the filled states of the shell that it acts on and raises the empty ones, so these figures depend on its size.", "The shares of the highest filled and the lowest empty state are means over any states that are degenerate with them. Those within 0.3 eV can differ, since a flatter band nearby can outweigh that state.", "The rest of the states lies in shells that aren't named, such as most elements' outer s, or in no orbital, as between the atoms. Most metals' empty p shells aren't projected on, so their neighbours' counts and shares take in part of that weight.", "The remaining notes are on the crystal's structure and ground state.", "In our tests on ten oxides and oxychlorides of divalent Cu, the gap in r²SCAN with a U missed measured ones by 0.4 eV on average, and was from 1.0 too narrow to 0.4 too wide.", "r²SCAN+U can choose the wrong magnetic order, or give one to a crystal that really has none."], "caution": "The crystal's structure or ground state is in some doubt; see the notes after the results.", "values": {"filled_shells": {"Cu 3d": {"electrons_per_atom": 9.1, "centre_eV": -3.22, "lower_mark_eV": -5.4, "upper_mark_eV": -1.1}, "Zn 3d": {"electrons_per_atom": 9.9, "centre_eV": -4.33, "lower_mark_eV": -5.3, "upper_mark_eV": -2.0}, "V 3d": {"electrons_per_atom": 2.9, "centre_eV": -3.45, "lower_mark_eV": -5.1, "upper_mark_eV": -1.5}, "O 2p": {"electrons_per_atom": 4.9, "centre_eV": -2.66, "lower_mark_eV": -5.0, "upper_mark_eV": -0.6}}, "shares_within_0.3_eV_of_the_valence_band_top_percent": {"O 2p": 77, "Cu 3d": 16, "V 3d": 3, "Zn 3d": 2, "the rest": 2}, "shares_within_0.3_eV_of_the_conduction_band_bottom_percent": {"Cu 3d": 56, "V 3d": 21, "O 2p": 17, "the rest": 5}, "shares_of_the_highest_filled_state_percent": {"O 2p": 78, "Cu 3d": 12, "Zn 3d": 6, "V 3d": 2, "the rest": 2}, "shares_of_the_lowest_empty_state_percent": {"Cu 3d": 53, "V 3d": 29, "O 2p": 12, "the rest": 6}, "other_spins_edge_below_the_valence_band_top_eV": 0.09, "other_spins_edge_above_the_conduction_band_bottom_eV": 0.05, "top_and_bottom_have_opposite_spins": true}, "structure": {"cell": {"a": 5.518, "b": 5.606, "c": 10.113, "alpha": 104.18, "beta": 103.31, "gamma": 93.01}, "sites": [["Cu", "1a", 0, 0, 0], ["Cu", "1a", 0.1501, 0.8484, 0.5002], ["Cu", "1a", 0.6236, 0.6119, 0.5288], ["Zn", "1a", 0.7957, 0.4948, 0.036], ["V", "1a", 0.3804, 0.7697, 0.2226], ["V", "1a", 0.3826, 0.6803, 0.8003], ["V", "1a", 0.8471, 0.2301, 0.303], ["V", "1a", 0.9337, 0.2273, 0.7266], ["O", "1a", 0.0431, 0.0716, 0.3877], ["O", "1a", 0.086, 0.7648, 0.1167], ["O", "1a", 0.2057, 0.8684, 0.8773], ["O", "1a", 0.2455, 0.3696, 0.7665], ["O", "1a", 0.3722, 0.7101, 0.3821], ["O", "1a", 0.3945, 0.7419, 0.6405], ["O", "1a", 0.5404, 0.0666, 0.2552], ["O", "1a", 0.5303, 0.5614, 0.1378], ["O", "1a", 0.6687, 0.7137, 0.91], ["O", "1a", 0.7429, 0.3962, 0.647], ["O", "1a", 0.8474, 0.5155, 0.409], ["O", "1a", 0.8608, 0.2183, 0.8847], ["O", "1a", 0.9308, 0.2539, 0.1519], ["O", "1a", 0.9165, 0.942, 0.6159]], "relaxed_in": "r²SCAN+U (U = 3 eV on Cu and 1 eV on V)", "starting_structure": "a calculated one from the Materials Project"}, "ground_state": {"method": "r²SCAN+U", "program": "our DFT code", "energy_above_hull_meV_per_atom": 1, "magnetic_order": "ferrimagnetic", "kind_of_order_is_decided_in_this_method": false}, "notes_on_the_results": {"notes": ["The remaining notes are on the crystal's structure and ground state.", "The magnetic order is undecided, since the lowest states are too close to rank with confidence.", "The gap depends on the order: in r²SCAN+U and on the same k-points, another state, with opposed spins and no net moment, has a gap that is 0.07 eV wider.", "The electrons with a U may settle in several states, and this is the lowest that a search found in this cell."]}, "run_times": {"this_property": ["Our DFT code, r²SCAN+U single point with density of states (22 atoms, 75 k-points, 726-point k-mesh for the density of states, spin-polarised): 6.1 min on 16 vCPUs (AMD EPYC)."]}}